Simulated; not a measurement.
{"formula": "HgCdPo2", "space_group": "R3m", "property": "orbital make-up of the electronic states", "method": {"name": "r²SCAN+rVV10, with Löwdin's projections of the states", "program": "our DFT code", "known_error": "In our tests on 61 crystals, our DFT code and VASP agreed within 0.05 eV on a centre and 1 point on a share nine times in ten, but another choice of orbitals often changes a share by 10 to 60% of itself, and typically moves a centre by 0.1 eV, or by 0.3 for an early metal's d and 0.7 for a metal's p."}, "notes": ["Our DFT code projects the states on free atoms' orbitals, made orthogonal by Löwdin's method, and our own script averages over energy, so counts and shares are approximate.", "A shell's centre is the mean energy of the middle 80% of its filled states, over all its element's atoms, and its marks are the means around their 10% and 90% points. Its count includes its share of the bonds, so a formally empty shell has one too.", "In our tests against measurement (in arXiv:1505.05245 and arXiv:2007.11150), r²SCAN put the d states of Zn and Cd 1.6 to 3.2 eV too high.", "Energies are from the Fermi level, and states are counted down to −17 eV. A shell may have gaps between its marks, so its centre is a mean and needn't be a level. Weight in a distant band can pull a mark far out, and the centre too.", "Densities of states are of both spins, and are converged to about 5%, except beside narrow peaks and in dips. Those at the Fermi level are averaged over about 0.1 eV, so beside a steep edge they take in its tail.", "The rest of the states lies in shells that aren't named, such as most elements' outer s, or in no orbital, as between the atoms. Most metals' empty p shells aren't projected on, so their neighbours' counts and shares take in part of that weight.", "These states are calculated without spin–orbit coupling, which would split Hg 5d and Po 6p.", "The remaining notes are on the crystal's structure and ground state.", "Nearly all the compounds of Po from which the hull is built are copies of like elements' compounds, so a missing competing phase is likelier than usual."], "caution": "The crystal's structure or ground state is in some doubt; see the notes after the results.", "structure": {"cell": {"a": 4.753, "c": 23.228}, "sites": [["Hg", "3a", 0, 0, 0], ["Cd", "3a", 0, 0, 0.4999], ["Po", "3a", 0, 0, 0.1256], ["Po", "3a", 0, 0, 0.6251]], "relaxed_in": "r²SCAN+rVV10", "starting_structure": "a guess, made by putting other elements into another crystal's structure, with its cell estimated from like compounds, by learned potentials and a fit to DFT's volumes"}, "values": {"filled_shells": {"Hg 5d": {"electrons_per_atom": 10.0, "centre_eV": -6.97, "lower_mark_eV": -7.2, "upper_mark_eV": -6.6}, "Cd 4d": {"electrons_per_atom": 10.0, "centre_eV": -8.73, "lower_mark_eV": -8.8, "upper_mark_eV": -8.6}, "Po 6p": {"electrons_per_atom": 4.9, "centre_eV": -2.18, "lower_mark_eV": -5.1, "upper_mark_eV": -0.8}}, "states_at_the_fermi_level_per_eV_per_atom": 0.01, "mean_states_per_eV_per_atom_in_ranges_from_the_fermi_level": {"−1.5 to 0 eV": 0.62, "−0.3 to 0 eV": 0.15, "0 to 0.3 eV": 0.004, "0 to 1.5 eV": 0.098}, "shares_at_the_fermi_level_percent": {"Po 6p": 91, "Hg 5d": 5, "Cd 4d": 1, "the rest": 3}, "states_at_the_fermi_level_per_eV_per_atom_of_its_element": {"Hg 5d": 0.002, "Cd 4d": 0.001, "Po 6p": 0.019}}, "ground_state": {"method": "r²SCAN+rVV10", "program": "our DFT code", "energy_above_hull_meV_per_atom": 16, "magnetic_order": "none"}, "notes_on_the_results": {"notes": ["Within 1.5 eV of the Fermi level the density of states, per eV and atom and averaged over about 0.1 eV, is highest (1.02) at −1.35 eV. It stays above half of that from −2.68 to −0.68 eV, which reaches beyond those 1.5 eV. Within 1.5 eV of the Fermi level it is lowest (0.004) at +0.15 eV.", "The remaining notes are on the crystal's structure and ground state.", "The ground state's bands, in r²SCAN+rVV10, touch or overlap only slightly, and that functional can close a real gap."]}, "run_times": {"this_property": ["Our DFT code, r²SCAN+rVV10 single point with density of states (4 atoms, 9×9×9 k-mesh, 16×16×16 k-mesh for the density of states): 61 s on 16 vCPUs (Intel Xeon)."]}}